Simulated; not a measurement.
{"property": "binding energies and charge levels of a defect pair", "host": "germanium", "formula": "Ge", "space_group": "Fd-3m", "defect": "Si on a site of Ge next to an interstitial Li", "symbol": "Si_Ge–Li_i", "method": "The defects' values and the gaps are calculated by DFT, and not measured. The main ones are the hybrid HSE06's, with r²SCAN's beside them where those were obtained. The program is the DFT code, a plane-wave PAW code, at 420 eV, with one mean-value k-point in each supercell. In every functional the cell is held at r²SCAN's lattice, and the host's sites and the distances between them are r²SCAN's. At each charge r²SCAN relaxed many starts in the small cell (sites, bonds made or broken, spins and random moves), and the best of those in the main cell. HSE06 then relaxed the best few at the charges that might be stable, with further starts where a carrier might settle on one atom. In the main cell the lowest states' energies add r²SCAN's change from that k-point to a 2×2×2 mesh. Charged cells have Kumagai and Oba's correction (Phys. Rev. B 89, 195205), by our own code, with the static permittivity. Band edges are the perfect crystal's in the same functional, a hybrid's from a coarse mesh plus r²SCAN's change to a fine one, and they aren't shifted to the measured gap. As a check of the size, r²SCAN's lowest structures were relaxed again in the large cell. There is no spin–orbit coupling, dispersion term or vibrational energy. Each run's spin is collinear and fixed. Open shells with no net spin were tried only on dangling bonds in a covalent crystal, or where some moments had turned over by themselves. Holes on separate anions were mostly tried only with parallel spins, so their net spin is undecided.", "known_error": "Against 60 measured levels of pairs, most of them in Si and none a deep one in an oxide, this method's HSE06 missed by 0.09 eV on average and by at most 0.42, so close levels or spins may be in the wrong order, and 14 of the 60 came out metastable or at or beyond a band's edge. Against 18 measured binding energies HSE06 missed by 0.21 eV on average and by at most 0.74, nearly always binding too strongly. Other functionals' values weren't checked against measurements. Levels in wide-gap oxides and nitrides are probably less sure, since they move with the share of exact exchange. The large cell moved about 95% of r²SCAN's levels and bindings by 0.09 eV or less, though it tends to move a layered host's further. Searching 61 defects again, with three times the random moves, found a lower state in HSE06 for 5 of them, by 0.2 to 0.5 eV, and at 7 of 183 stable charges.", "definitions": "The two parts are nearest neighbours of their kinds of site, and an interstitial lies beside its partner or on an atom beside it. A binding energy is the separate parts' energy less the pair's, so it's positive where they attract. At a fixed charge the parts share it in the cheapest way that their counted states allow, which may leave a hole (h⁺) or an electron (e⁻) to the crystal. At a given Fermi level each has its own stable charge, and electrons come and go at that level. A neutral defect is the lowest of its neutral state and its charged ones with their carriers given to the crystal, at the band's edge or self-trapped. Each charge has the lowest sites, shape and spin that were found for it, so a level may join states on unlike sites. Levels are thermodynamic. Stable charges, structures and unlabelled values are HSE06's. A level at or just beyond an edge is of a localised state, and may lie inside the real gap, above all where HSE06's is too narrow. Another functional's values are for the same charges, from its own valence band, and may lie outside its own gap. They're left out where no such state was obtained in it, or its lowest isn't counted. A state isn't counted if a carrier has over 30% of its weight spread on the far half of the atoms, so shallow, hydrogen-like levels are missing, and such a donor or acceptor shows as charged across the gap. Nor is one in which the host breaks down at an extreme charge, by joining its anions with more holes than the parts bring or by further atoms leaving their sites, though most that have a milder charge's shape do count, as do most pairs with v_O at +2. Such states weren't searched in full. A state's energy is its cell's less the perfect cell's, with its electrons exchanged at the valence band's top and no reservoir for its atoms. Its nearest atoms are in Å from its middle. An atom's moment is the spin in its share of the cell, which can be a neighbour's dangling bond's. A small v is a vacancy.", "notes_with_values_in_HSE06_unless_they_name_another_method": [], "band_gap_eV": {"HSE06": 0.75, "r2SCAN": 0.35}, "binding_energies": {"at_fixed_charge": [{"reaction": "Si_Ge(0) + Li_i(+1) → Si_Ge–Li_i(+1)", "binding_eV": {"HSE06": -0.02, "r2SCAN": -0.02, "r2SCAN_in_the_large_cell": -0.02}}], "by_fermi_level_in_HSE06": [{"fermi_level": "the valence band's top", "reaction": "Si_Ge(0) + Li_i(+1) → Si_Ge–Li_i(+1)", "binding_eV": {"HSE06": -0.02}}, {"fermi_level": "mid-gap", "reaction": "Si_Ge(0) + Li_i(+1) → Si_Ge–Li_i(+1)", "binding_eV": {"HSE06": -0.02}}, {"fermi_level": "the conduction band's bottom", "reaction": "Si_Ge(0) + Li_i(+1) → Si_Ge–Li_i(+1)", "binding_eV": {"HSE06": -0.02}}], "between_neutral_defects_in_HSE06": {"binding_eV": {"HSE06": -0.02}, "with_their_carriers_in_the_crystal": ["Si_Ge–Li_i(+1)", "Li_i(+1)"]}}, "stable_charges_in_HSE06": [1], "charge_transition_levels": [], "parts_alone": {"Si_Ge": {"stable_charges_in_HSE06": [0], "charge_transition_levels": []}, "Li_i": {"stable_charges_in_HSE06": [1], "charge_transition_levels": []}}, "states": [{"method": "HSE06, with r²SCAN's change to the finer mesh in its energy", "charge": 1, "stable_for_fermi_levels_eV": [0.0, 0.75], "net_spin_μB": 0, "structure": "One Si lies on a 4-fold site of Ge, with 4 Ge at 2.41 to 2.45 Å and 1 Li at 2.87 Å. One Li lies between the sites, with 9 Ge at 2.53 to 2.86 Å and 1 Si at 2.87 Å. Those two atoms are 2.87 Å apart.", "energy_eV": {"HSE06": 3454.541}, "of_which_Kumagai_Oba_correction_eV": 0.072, "nearest_atoms": ["Si 0.00 1.44 0.00", "Li 0.00 -1.44 0.00", "Ge -1.40 2.82 -1.40", "Ge 1.40 2.82 1.40", "Ge 1.44 0.07 -1.44", "Ge -1.44 0.07 1.44", "Ge 1.47 -2.89 1.47", "Ge -1.47 -2.89 -1.47", "Ge 0.00 -4.28 0.00", "Ge -2.85 -1.41 0.00", "Ge 0.00 -1.41 2.85", "Ge 2.85 -1.41 0.00", "Ge 0.00 -1.41 -2.85"]}], "search": {"charges_tried": [-1, 0, 1, 2, 3], "r2SCAN_relaxations_in_the_small_cell": 212, "r2SCAN_relaxations_in_the_main_cell": 14, "HSE06_relaxations": 2}, "host_crystal": {"lattice": "relaxed in r²SCAN", "primitive_cell_Å": ["0.0000 2.8377 -2.8377", "-2.8373 -2.8377 0.0000", "0.0000 2.8377 2.8377"], "atoms_Å": ["Ge -2.1280 0.7094 -2.1283", "Ge -0.7093 2.1283 2.1283"], "static_permittivity_in_r2SCAN_xx_yy_zz": [17.6, 17.6, 17.6], "supercells": {"small": {"atoms": 64, "nearest_image_Å": 11.3}, "main": {"atoms": 216, "nearest_image_Å": 17.0, "matrix": [[3, 6, 3], [3, 0, 3], [3, 0, -3]], "k_point": [0.23, -0.23, -0.25]}, "large": {"atoms": 440, "nearest_image_Å": 23.7}}}, "run_times": ["search of many r²SCAN relaxations, four at a time, in the small cell, 8 runs (64 to 65 atoms): 534 to 2,556 s each on 16 vCPUs (AMD EPYC).", "r²SCAN relaxation, in the main cell: 79 s on 32 vCPUs (AMD EPYC).", "r²SCAN relaxation, in the main cell, 14 runs: 6 to 10 s each on one H100.", "HSE06 band edges, in the primitive cell (2 atoms): 10 s on 32 vCPUs (AMD EPYC).", "r²SCAN band edges, in the primitive cell, 2 runs (2 atoms): 6 to 20 s each on 32 vCPUs (AMD EPYC).", "HSE06 relaxation, in the main cell, 3 runs: 16 to 18 s each on one H100.", "r²SCAN single point, in the main cell on 2×2×2 k-points: 239 s on 32 vCPUs (AMD EPYC).", "r²SCAN single point, in the main cell on 2×2×2 k-points, 7 runs: 11 to 19 s each on one H100.", "r²SCAN single point, in the main cell, 2 runs: 5 s each on one H100.", "r²SCAN relaxation, in the large cell, 2 runs: 14 to 16 s each on one H100."]}